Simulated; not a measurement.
{"formula": "Ca3Ag3Sn", "space_group": "C2/m", "property": "electric field gradients and quadrupole couplings", "method": {"name": "r²SCAN", "program": "dft", "known_error": "In our tests on 74 crystals, 83 quadrupole couplings of various elements lay typically 10% from the measured ones, and within 25% four times in five, though small ones can be far off."}, "notes": ["The gradients are for atoms at rest. Vzz is the tensor's principal value of largest size. A coupling is the size of eQVzz/h, for the isotope's tabulated quadrupole moment Q (Stone, IAEA, INDC(NDS)-0833, 2021). A site's number counts its element's sites in the structure's order.", "Spin–orbit coupling is left out, which can move the gradients at and beside Sn. In our tests it moved some heavy elements' by next to nothing, and Bi's in Bi₂Se₃ by over half."], "caution": "Some of these results are doubtful; see the notes after them.", "values": {"sites": {"Ca1": {"Vzz_1e21_V_per_m2": 1.37, "asymmetry": 0.08, "Vzz_axis": "at 46° to its shortest bond (to Ag)", "isotope": "43Ca", "quadrupole_coupling_size_MHz": 1.36, "highest_NQR_line_MHz": 0.29}, "Ca2": {"Vzz_1e21_V_per_m2": -0.68, "asymmetry": 0.87, "Vzz_axis": "along b", "isotope": "43Ca", "quadrupole_coupling_size_MHz": 0.672, "highest_NQR_line_MHz": 0.132}, "Ca3": {"Vzz_1e21_V_per_m2": 0.63, "asymmetry": 0.12, "Vzz_axis": "at 20° to its shortest bond (to Ag)", "isotope": "43Ca", "quadrupole_coupling_size_MHz": 0.617, "highest_NQR_line_MHz": 0.132}, "Ag1": {"Vzz_1e21_V_per_m2": 4.55, "asymmetry": 0.23}, "Ag2": {"Vzz_1e21_V_per_m2": 3.57, "asymmetry": 0.64}, "Ag3": {"Vzz_1e21_V_per_m2": -8.18, "asymmetry": 0.42}, "Sn": {"Vzz_1e21_V_per_m2": 7.77, "asymmetry": 0.35}}}, "structure": {"cell": {"a": 11.272, "b": 4.519, "c": 15.374, "beta": 108.5}, "sites": [["Ca", "4i", 0.0309, 0, 0.3867], ["Ca", "4i", 0.1089, 0, 0.9236], ["Ca", "4i", 0.2447, 0, 0.2274], ["Ag", "4i", 0.3675, 0, 0.4634], ["Ag", "4i", 0.3924, 0, 0.9251], ["Ag", "4i", 0.4739, 0, 0.774], ["Sn", "4i", 0.26, 0, 0.6162]], "relaxed_in": "r²SCAN", "starting_structure": "a calculated one from the Alexandria database"}, "ground_state": {"method": "r²SCAN", "program": "dft", "energy_above_hull_meV_per_atom": 97, "magnetic_order": "none"}, "notes_on_the_results": {"notes": ["At Ca2, a coarser mesh of k-points changes the gradient by 6%.", "At Ag1, Ag2, Ag3 and Sn, a coarser mesh of k-points may change the gradient by up to a quarter, or by 0.04 × 10²¹ V/m² where it is small.", "Where the asymmetry is near 1, Vzz's sign and axis say little."]}, "run_times": {"this_property": ["r²SCAN single point with electric field gradients, 2 runs (14 atoms): 20 s (288 k-points) and 49 s (540 k-points) on 16 vCPUs (Intel Xeon)."]}}